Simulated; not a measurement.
{"case": "N in place of Ge or Si at the interface of Ti₅Si₃(0001) on Si₀.₅Ge₀.₅(111)", "method": "The results below are calculated by density functional theory, and not measured. Each follows the name of its functional. The learned potential PET-MAD relaxed 328 starting structures. From its lowest, undistorted sites, forms found in other regions and displacements of the best, r²SCAN in our DFT code (PAW, 500 eV, Gaussian smearing of 0.1 eV) relaxed 24 to 0.02 eV/Å on a shifted 3×3 k-mesh, and gave the listed sites' values on 6×6. The slab has a dipole correction. Its two ends are held, at the distance that PET-MAD's relaxation or else the clean cell gave, unless r²SCAN's stress across it was over 0.3 GPa and so reset that. HSE06, also in our DFT code, ran on the whole cell at r²SCAN's structures. Its value is its difference from r²SCAN on 4×4, added to r²SCAN's. Taking that on 3×3 instead moves the energies and shifts that are given by up to 0.02 eV. For 4 of HSE06's sites our DFT code warned that a state with a gap or unpaired electrons might lie lower, which wasn't pursued. Band edges are the bulk crystal's in the same functional, placed in the cell by the potential at its atoms. For the lower density, only each region's lowest site, and any undistorted rival of a distorted one, were relaxed again by r²SCAN in a wider cell, with spin where they had it and values on 3×3. The meshes leave a change of under about 0.03 eV between the densities unresolved. A site has spin only where a moment is given. Nothing has spin–orbit coupling.", "check_against_measurements": "This method failed its check against measurements: r²SCAN missed 14 segregation and partition energies at silicides and germanides by 0.46 eV (root mean square), against 0.28 eV for guessing zero, though nearly all of those rest on one study each and about half weren't at equilibrium. Its shifts at the lowest site missed 22 measured changes in the effective barrier, mostly at unknown densities of dopant, by 0.26 eV, against 0.29 eV for guessing no change, and had the right sign for only 11 of the 15 that were 0.1 eV or more. No measurement tested the segregation energy from the semiconductor's interior, which site is lowest, the barriers themselves, or any value in HSE06 or at the lower density.", "numerical_checks": "In 24 cases at contacts, r²SCAN single points in VASP came within 0.08 eV of our DFT code's for one segregation energy each and any shift, and a finer k-mesh moved those by up to 0.04 eV. A longer search found no lower site for that energy but for a form of Se in Si that only a dense sheet can take. A slab thinner by a fifth moved four dopants' energies at one contact by up to 0.07 eV from the semiconductor's interior and 0.13 eV from the metal's.", "limits": "This is one ordered interface at 0 K, with one dopant atom in each cell. It has no steps, dislocations, vacancies, clusters or second phases, which can dominate a real sample, and nothing tests whether so much of the dopant would dissolve.", "interface": "Calculated figures here are r²SCAN's, unless another method is named. Ti₅Si₃ (Mn₅Si₃ type, space group P6_3/mcm, with a = 7.45 and c = 5.11 Å before straining) is laid with its (0001) face on Si₀.₅Ge₀.₅(111), and its [−1 0 1 0] direction along the semiconductor's [1 1 −2]. The semiconductor has r²SCAN's own lattice, and the contact is strained to fit it, by +5.4% both along that direction and across it. That leaves it under a mean tension of 11.2 GPa, which a relaxed film lacks. That stress lowers a dopant's energy inside the contact by about 0.35 eV for each 5 Å³ that it adds, and does the opposite for one that shrinks the crystal. This orientation was picked because it fits a small cell, and needn't be the one in which a real film grows. The SiGe is an ordered stand-in for the random alloy, in which every atom has two Si and two Ge neighbours. The Si₀.₅Ge₀.₅ ends in a plane of 2 Ge and 1 Si (a whole one has 4). The next plane has 3 Ti and 3 Si, and the one over it 2 Ti and 1 Si. At the interface, 1 Si lies off the contact's own sites, and is counted with it. The bonds from the semiconductor to the contact, up to 1.2 times the sum of the covalent radii, are 7 Ge–Ti of 2.62 to 3.10 Å, 5 Si–Ti of 2.62 to 2.94 Å, 3 Ge–Si of 2.55 to 2.77 Å and 1 Si–Si of 2.38 Å. The slab has 30 Å of the semiconductor under 15 Å of the contact. The contact's far face is held on the strained crystal's sites, and is bare. The clean slab is calculated without spin, though r²SCAN would give the contact moments of up to 0.6 μB an atom. Hydrogen closes every bond of the semiconductor's far face. The learned potential PET-MAD searched over where each crystal ends and how the two lie, with single atoms of Ti and Si added or removed, and r²SCAN relaxed 9 of its lowest structures. The lowest that stayed abrupt was taken. Short anneals with that potential then found no lower arrangement of the same atoms. The search may have missed a lower structure, and kept only abrupt ones, so any mixing or further reaction of the two crystals is left out. The structure wasn't compared with a measured one.", "definitions": "The segregation energy is that of the cell with N on the lowest site found at the interface, less that with it on the lowest found in one side's interior, both in place of Ge or Si. It is negative where the dopant prefers the interface, which reaches from about 4.2 Å under the boundary to 4.1 Å over it. The boundary is the height at which Si₀.₅Ge₀.₅, below, meets Ti₅Si₃. The energies in sites count from that lowest site at the interface. Every cell is neutral and has one dopant, so in an interior too the dopants form a sheet. Its carriers can pass to the other side, 1 to 2 nm away, so that reference isn't a bulk crystal's at a set Fermi level. The shift is the doped cell's barrier for electrons less the clean cell's, from the electrostatic potential at the deep atoms of each side, so that it includes any band bending in the first 1 to 2 nm. The barrier for holes changes by as much the other way. A barrier lies between the Fermi level and a band edge of bulk Si₀.₅Ge₀.₅, and is negative where the Fermi level is in that band. N was also tried in place of Ti or as an interstitial, with DFT only where the potential put that near the lowest. Sites that replace different atoms are compared at the chemical potentials that the crystals Si, Ge and Ti₅Si₃ set.", "warnings": ["In r²SCAN the fit leaves Ti₅Si₃ under a mean tension of 11.2 GPa, which can move a misfitting dopant's energy there by tenths of an eV from a relaxed film's.", "Some of these results are doubtful; see the notes after them."], "dopant_density_in_1e14_per_cm2": 1.88, "segregation_energy_eV": {"from the interior of Si₀.₅Ge₀.₅": {"r2SCAN": -4.25, "HSE06": -4.28}, "from the interior of Ti₅Si₃": {"r2SCAN": -3.46, "HSE06": -3.6}}, "electron_barrier_shift_eV": {"r2SCAN": -0.08, "HSE06": -0.1}, "lowest_site_at_the_interface": {"relaxed_in": "r2SCAN", "place": "the second atomic layer of Ti₅Si₃", "sort": "in place of Si", "height_over_the_boundary_A": 2.2, "neighbours": "6 Ti at 2.05 to 2.37 Å", "replaces_atom": 105}, "partition_energy_eV": {"inside Ti₅Si₃ less inside Si₀.₅Ge₀.₅": {"r2SCAN": -0.79, "HSE06": -0.69}}, "barriers_eV": {"r2SCAN": {"clean": {"for electrons": 0.47, "for holes": 0.13}, "doped": {"for electrons": 0.39, "for holes": 0.21}}, "HSE06": {"clean": {"for electrons": 0.62, "for holes": 0.3}, "doped": {"for electrons": 0.52, "for holes": 0.4}}}, "at_a_lower_density_in_r2SCAN": {"dopant_density_in_1e14_per_cm2": 0.63, "segregation_energy_eV": {"from the interior of Si₀.₅Ge₀.₅": -4.55, "from the interior of Ti₅Si₃": -3.57}, "electron_barrier_shift_eV": -0.02, "neighbours_at_the_interface": "6 Ti at 2.01 to 2.40 Å"}, "over_all_sorts_of_site_in_r2SCAN": {"lowest_sort": {"at the interface": "in place of Si", "inside Si₀.₅Ge₀.₅": "as an interstitial", "inside Ti₅Si₃": "as an interstitial"}, "segregation_energy_eV": {"from the interior of Si₀.₅Ge₀.₅": -3.53, "from the interior of Ti₅Si₃": 1.36}, "electron_barrier_shift_eV": -0.08}, "sites": [{"relaxed_in": "r2SCAN", "place": "the interior of Si₀.₅Ge₀.₅", "sort": "in place of Ge", "height_over_the_boundary_A": -16.6, "neighbours": "2 Si at 1.84 Å and 1 Ge at 2.01 Å", "replaces_atom": 34, "moved_off_that_site_A": 0.5, "counts_as_the_interface": false, "energy_eV": {"r2SCAN": 4.28}}, {"relaxed_in": "r2SCAN", "place": "the interior of Si₀.₅Ge₀.₅", "sort": "in place of Si", "height_over_the_boundary_A": -16.5, "neighbours": "2 Si at 1.82 Å and 1 Ge at 2.14 Å", "replaces_atom": 56, "moved_off_that_site_A": 0.4, "counts_as_the_interface": false, "energy_eV": {"r2SCAN": 4.25, "HSE06": 4.28}}, {"relaxed_in": "r2SCAN", "place": "the interior of Si₀.₅Ge₀.₅", "sort": "as an interstitial", "height_over_the_boundary_A": -15.5, "neighbours": "2 Si at 1.62 Å", "counts_as_the_interface": false, "energy_eV": {"r2SCAN": 3.53}, "raises_the_upper_ends_levels_against_the_lowers_by_eV": {"r2SCAN": -0.31}}, {"relaxed_in": "r2SCAN", "place": "the sixth atomic layer of Si₀.₅Ge₀.₅", "sort": "in place of Si", "height_over_the_boundary_A": -8.1, "neighbours": "2 Si at 1.81 to 1.82 Å and 1 Ge at 2.10 Å", "replaces_atom": 65, "moved_off_that_site_A": 0.4, "counts_as_the_interface": false, "energy_eV": {"r2SCAN": 4.13}}, {"relaxed_in": "r2SCAN", "place": "the third atomic layer of Si₀.₅Ge₀.₅", "sort": "in place of Si", "height_over_the_boundary_A": -4.2, "neighbours": "2 Si at 1.77 to 1.79 Å and 1 Ge at 2.09 Å", "replaces_atom": 72, "moved_off_that_site_A": 0.6, "largest_move_of_another_atom_A": 1.1, "counts_as_the_interface": true, "energy_eV": {"r2SCAN": 4.4}, "electron_barrier_shift_eV": {"r2SCAN": -0.07}}, {"relaxed_in": "r2SCAN", "place": "the third atomic layer of Si₀.₅Ge₀.₅", "sort": "in place of Si", "height_over_the_boundary_A": -4.0, "neighbours": "2 Si at 1.74 to 1.76 Å and 1 Ge at 1.98 Å", "replaces_atom": 79, "moved_off_that_site_A": 0.6, "largest_move_of_another_atom_A": 1.0, "counts_as_the_interface": true, "energy_eV": {"r2SCAN": 3.19, "HSE06": 3.07}, "electron_barrier_shift_eV": {"r2SCAN": -0.1, "HSE06": -0.11}}, {"relaxed_in": "r2SCAN", "place": "the first atomic layer of Si₀.₅Ge₀.₅", "sort": "in place of Ge", "height_over_the_boundary_A": -0.5, "neighbours": "2 Si at 1.76 to 1.85 Å and 2 Ti at 2.08 to 2.18 Å", "replaces_atom": 81, "moved_off_that_site_A": 0.8, "counts_as_the_interface": true, "energy_eV": {"r2SCAN": 1.93}, "electron_barrier_shift_eV": {"r2SCAN": -0.11}}, {"relaxed_in": "r2SCAN", "place": "the second atomic layer of Ti₅Si₃", "sort": "in place of Si", "height_over_the_boundary_A": 2.2, "neighbours": "6 Ti at 2.05 to 2.37 Å", "replaces_atom": 105, "counts_as_the_interface": true, "energy_eV": {"r2SCAN": 0.0, "HSE06": 0.0}, "electron_barrier_shift_eV": {"r2SCAN": -0.08, "HSE06": -0.1}}, {"relaxed_in": "r2SCAN", "place": "the interior of Ti₅Si₃", "sort": "as an interstitial", "height_over_the_boundary_A": 7.2, "neighbours": "6 Ti at 2.18 to 2.20 Å", "counts_as_the_interface": false, "energy_eV": {"r2SCAN": -1.36}}, {"relaxed_in": "r2SCAN", "place": "the interior of Ti₅Si₃", "sort": "in place of Si", "height_over_the_boundary_A": 8.5, "neighbours": "4 Ti at 1.95 to 2.28 Å", "replaces_atom": 112, "moved_off_that_site_A": 1.1, "counts_as_the_interface": false, "energy_eV": {"r2SCAN": 3.46, "HSE06": 3.6}}, {"relaxed_in": "r2SCAN", "place": "the interior of Ti₅Si₃", "sort": "as an interstitial", "height_over_the_boundary_A": 9.7, "neighbours": "6 Ti at 2.18 to 2.19 Å", "counts_as_the_interface": false, "energy_eV": {"r2SCAN": -1.31}}], "change_in_an_electrons_potential_energy": {"about": "In r²SCAN, with the dopant on that lowest site: the median over the other atoms in slices of 4 Å, against the deep atoms of Si₀.₅Ge₀.₅.", "height_over_the_boundary_A": [-30, -27, -23, -18, -14, -11, -6, -2, 2, 6, 10, 14], "eV": [0.0, 0.0, 0.0, 0.0, 0.0, 0.0, 0.0, -0.05, 0.01, 0.12, 0.09, 0.08]}, "structures": {"about": "Cartesian positions in Å, both relaxed in r²SCAN. The doped one has the lowest site at the interface, and began from PET-MAD's relaxed structure. Atoms count from 1.", "cell": [[3.9236, 6.7959, 0.0], [-7.8472, 0.0, 0.0], [0.0, 0.0, 60.7639]], "boundary_z": 38.28, "held_atoms": [1, 2, 3, 4, 13, 14, 15, 16, 25, 26, 27, 28, 131, 132, 133, 134, 135, 136, 137, 138], "clean": ["Si -3.925 4.602 8.063", "Ge -1.963 3.435 8.769", "Ge -1.963 1.110 8.037", "Si -0.001 0.017 8.863", "Si 0.001 0.054 11.219", "Ge -1.961 5.701 11.991", "Ge -1.964 3.386 11.210", "Si -0.003 2.272 12.037", "Si 0.000 2.311 14.403", "Ge -5.886 1.172 15.193", "Ge -1.965 5.651 14.429", "Si -0.003 4.526 15.238", "Si -0.001 4.602 8.062", "Ge 1.960 3.435 8.769", "Ge -5.887 1.110 8.037", "Si -3.925 0.017 8.862", "Si -3.923 0.054 11.218", "Ge 1.962 5.701 11.991", "Ge -5.888 3.386 11.210", "Si -3.927 2.272 12.035", "Si -3.924 2.310 14.402", "Ge -1.963 1.172 15.194", "Ge 1.958 5.651 14.429", "Si -3.927 4.526 15.235", "H -3.925 4.667 6.569", "H -1.963 1.046 6.500", "H -0.001 4.667 6.569", "H -5.888 1.046 6.500", "Si -0.001 4.568 17.606", "Ge 1.962 3.433 18.399", "Ge -5.889 1.119 17.632", "Si -0.004 6.786 18.439", "Si -3.925 0.032 20.810", "Ge 1.962 5.694 21.603", "Ge -5.888 3.380 20.836", "Si -3.928 2.251 21.643", "Si -3.925 2.294 24.014", "Ge -1.960 1.160 24.802", "Ge 1.960 5.640 24.041", "Si -3.930 4.511 24.857", "Si -3.928 4.553 27.234", "Ge -1.956 3.418 28.010", "Ge -1.960 1.107 27.238", "Si -3.928 6.778 28.063", "Si 0.001 0.027 30.443", "Ge -1.943 5.681 31.192", "Ge -1.951 3.361 30.449", "Si -0.014 2.236 31.330", "Si -3.924 4.567 17.602", "Ge -1.964 3.433 18.399", "Ge -1.966 1.119 17.632", "Si -3.928 6.785 18.433", "Si -0.001 0.031 20.802", "Ge -1.966 5.693 21.603", "Ge -1.967 3.380 20.836", "Si -0.005 2.250 21.631", "Si -0.002 2.292 23.998", "Ge -5.892 1.159 24.799", "Ge -1.970 5.639 24.042", "Si -0.005 4.508 24.833", "Si -0.001 4.550 27.199", "Ge 1.948 3.412 28.014", "Ge -5.897 1.105 27.233", "Si -0.007 6.773 28.014", "Si -3.925 0.025 30.373", "Ge 1.943 5.676 31.170", "Ge -5.909 3.349 30.455", "Si -3.924 2.236 31.218", "Si -0.021 2.264 33.738", "Ge -5.853 1.143 34.424", "Ge -1.909 5.637 33.627", "Si 0.007 4.500 34.562", "Si 0.105 4.795 36.967", "Ge -5.733 3.351 37.549", "Ge -5.653 0.936 36.883", "Si -3.915 2.264 33.576", "Ge -2.017 1.100 34.472", "Ge 1.905 5.627 33.595", "Si -3.932 4.529 34.270", "Si -3.913 4.677 36.593", "Ge -1.986 3.378 37.223", "Ge -2.347 0.851 36.961", "Si -0.076 0.141 37.522", "Ti -5.255 2.636 40.262", "Ti -1.227 0.363 40.229", "Ti -0.185 6.680 38.833", "Ti -3.491 4.781 39.179", "Ti -2.377 6.594 41.858", "Ti -2.340 3.151 41.785", "Ti 0.672 4.854 41.817", "Si -6.628 0.625 39.458", "Si -2.849 2.185 39.390", "Si 1.766 4.957 39.509", "Si 0.238 2.172 41.691", "Si -3.673 0.791 41.615", "Si -4.486 4.864 41.666", "Ti -1.328 0.348 42.931", "Ti -5.258 2.598 42.937", "Ti -0.344 3.162 44.219", "Ti -0.332 6.615 44.209", "Ti -3.324 4.878 44.217", "Si -6.806 0.755 44.251", "Si -2.872 2.215 44.225", "Si 1.743 4.875 44.243", "Si -1.313 4.951 40.336", "Ti -0.216 3.097 39.137", "Ti -5.260 2.613 45.488", "Ti -1.337 0.346 45.482", "Ti -2.333 6.601 46.741", "Ti -2.334 3.150 46.738", "Ti 0.657 4.875 46.744", "Si 0.196 2.221 46.737", "Si -3.729 0.731 46.738", "Si -4.404 4.877 46.739", "Ti -1.334 0.346 47.997", "Ti -5.255 2.608 50.495", "Ti -5.261 2.609 47.998", "Ti -1.335 0.343 50.497", "Ti -0.341 3.158 49.259", "Ti -0.341 6.595 49.258", "Ti -3.322 4.875 49.257", "Ti -2.324 6.590 51.761", "Ti -2.325 3.153 51.758", "Ti 0.651 4.871 51.759", "Si -6.793 0.735 49.250", "Si -2.866 2.221 49.243", "Si 1.731 4.875 49.248", "Si 0.204 2.212 51.788", "Si -3.722 0.736 51.789", "Si -4.403 4.874 51.788", "Ti -1.332 0.343 53.008", "Ti -5.255 2.608 53.008", "Ti -0.336 3.149 54.264", "Ti -0.336 6.598 54.264", "Ti -3.323 4.874 54.264", "Si -6.786 0.730 54.264", "Si -2.863 2.222 54.264", "Si 1.730 4.874 54.264"], "doped": ["Si -3.925 4.602 8.272", "Ge -1.963 3.435 8.978", "Ge -1.963 1.110 8.246", "Si -0.001 0.017 9.072", "Si -0.011 0.053 11.430", "Ge -1.974 5.700 12.204", "Ge -1.977 3.385 11.421", "Si -0.017 2.271 12.250", "Si -0.023 2.308 14.619", "Ge -5.910 1.169 15.411", "Ge -1.988 5.649 14.644", "Si -0.029 4.524 15.454", "Si -0.001 4.602 8.271", "Ge 1.960 3.435 8.978", "Ge -5.887 1.110 8.246", "Si -3.925 0.017 9.071", "Si -3.934 0.053 11.429", "Ge 1.949 5.700 12.204", "Ge -5.901 3.385 11.420", "Si -3.940 2.270 12.248", "Si -3.947 2.308 14.617", "Ge -1.987 1.169 15.410", "Ge 1.935 5.649 14.644", "Si -3.952 4.523 15.451", "H -3.925 4.667 6.778", "H -1.963 1.046 6.709", "H -0.001 4.667 6.777", "H -5.888 1.046 6.709", "Si -0.035 4.564 17.824", "Ge 1.926 3.430 18.619", "Ge -5.924 1.115 17.851", "Si -0.041 6.782 18.660", "Si -3.972 0.026 21.033", "Ge 1.914 5.688 21.829", "Ge -5.935 3.375 21.057", "Si -3.977 2.246 21.866", "Si -3.984 2.288 24.239", "Ge -2.019 1.154 25.025", "Ge 1.901 5.633 24.269", "Si -3.990 4.503 25.089", "Si -3.999 4.543 27.470", "Ge -2.027 3.406 28.247", "Ge -2.030 1.100 27.461", "Si -4.002 6.772 28.291", "Si -0.084 0.022 30.671", "Ge -2.024 5.679 31.403", "Ge -2.035 3.349 30.691", "Si -0.099 2.223 31.583", "Si -3.959 4.564 17.820", "Ge -2.000 3.429 18.619", "Ge -2.002 1.115 17.851", "Si -3.965 6.781 18.654", "Si -0.048 0.025 21.025", "Ge -2.014 5.687 21.829", "Ge -2.015 3.375 21.057", "Si -0.053 2.244 21.854", "Si -0.059 2.286 24.222", "Ge -5.951 1.152 25.025", "Ge -2.029 5.631 24.269", "Si -0.066 4.501 25.062", "Si -0.072 4.541 27.431", "Ge 1.875 3.401 28.248", "Ge -5.967 1.096 27.460", "Si -0.076 6.767 28.239", "Si -4.001 0.018 30.597", "Ge 1.861 5.666 31.402", "Ge -5.995 3.337 30.692", "Si -4.013 2.223 31.458", "Si -0.125 2.248 34.005", "Ge -5.949 1.118 34.676", "Ge -2.008 5.633 33.830", "Si -0.100 4.508 34.769", "Si -0.017 4.792 37.161", "Ge -5.890 3.356 37.634", "Ge -5.717 0.889 37.155", "Si -4.016 2.262 33.821", "Ge -2.132 1.077 34.719", "Ge 1.825 5.610 33.827", "Si -4.008 4.526 34.514", "Si -3.988 4.622 36.835", "Ge -2.034 3.310 37.382", "Ge -2.455 0.745 37.214", "Si -0.175 0.068 37.738", "Ti -5.210 2.678 40.357", "Ti -1.253 0.387 40.319", "Ti -0.309 6.561 39.173", "Ti -3.103 4.885 39.432", "Ti -2.183 6.414 41.724", "Ti -2.204 3.323 41.792", "Ti 0.464 4.898 41.739", "Si -6.768 0.885 39.581", "Si -2.891 2.150 39.482", "Si 1.908 4.957 39.600", "Si 0.298 2.147 41.753", "Si -3.620 0.864 41.709", "Si -4.496 4.898 41.734", "Ti -1.300 0.371 42.970", "Ti -5.219 2.629 42.975", "Ti -0.311 3.145 44.222", "Ti -0.314 6.611 44.212", "Ti -3.313 4.882 44.220", "Si -6.765 0.740 44.189", "Si -2.840 2.230 44.215", "Si 1.752 4.883 44.201", "N -1.305 4.908 40.557", "Ti -0.379 3.459 39.439", "Ti -5.241 2.611 45.483", "Ti -1.314 0.346 45.480", "Ti -2.314 6.607 46.738", "Ti -2.315 3.150 46.742", "Ti 0.681 4.878 46.742", "Si 0.215 2.226 46.737", "Si -3.710 0.730 46.732", "Si -4.380 4.879 46.733", "Ti -1.319 0.348 47.995", "Ti -5.245 2.607 50.495", "Ti -5.243 2.610 47.998", "Ti -1.327 0.344 50.494", "Ti -0.325 3.153 49.251", "Ti -0.328 6.598 49.249", "Ti -3.314 4.875 49.251", "Ti -2.318 6.591 51.760", "Ti -2.319 3.154 51.758", "Ti 0.657 4.871 51.757", "Si -6.777 0.733 49.247", "Si -2.851 2.224 49.243", "Si 1.739 4.876 49.247", "Si 0.209 2.211 51.787", "Si -3.716 0.735 51.787", "Si -4.397 4.875 51.787", "Ti -1.332 0.343 53.008", "Ti -5.255 2.608 53.008", "Ti -0.336 3.149 54.264", "Ti -0.336 6.598 54.264", "Ti -3.323 4.874 54.264", "Si -6.786 0.730 54.264", "Si -2.863 2.222 54.264", "Si 1.730 4.874 54.264"]}, "notes_on_the_results": {"warnings": ["In r²SCAN a site about halfway to the interior of Si₀.₅Ge₀.₅ differs from the like site there by −0.12 eV, so that reference depends on its depth or its neighbours.", "Inside Si₀.₅Ge₀.₅, r²SCAN puts N 0.72 eV lower as an interstitial, so the main value from there isn't counted from its lowest site.", "In r²SCAN the segregation energy from Si₀.₅Ge₀.₅ changes by −0.30 eV at the lower density, so the main value isn't a lone dopant's.", "Inside Ti₅Si₃, r²SCAN puts N 4.82 eV lower as an interstitial, so the main value from there isn't counted from its lowest site.", "In r²SCAN N lies lower inside Ti₅Si₃ than on any site that was found at the interface.", "With spin, a site in the interior of Si₀.₅Ge₀.₅ kept a moment, but the metal turned magnetic too. It is given without spin, and so lies somewhat too high."]}, "run_times": ["r²SCAN relaxation in our DFT code, 33 runs (138 to 139 atoms): 237 to 897 s each on 16 vCPUs (AMD EPYC).", "search of the dopant's sites with the learned potential PET-MAD (138 atoms): 608 s on 16 vCPUs (AMD EPYC).", "r²SCAN single point in our DFT code, 30 runs (2 to 139 atoms): 5 to 1,032 s each on 16 vCPUs (AMD EPYC, Intel Xeon).", "HSE06 single point in our DFT code, 5 runs (138 atoms): 364 to 447 s each on 60 vCPUs (AMD EPYC, Intel Xeon).", "HSE06 single point in our DFT code, 5 runs (138 atoms): 329 to 389 s each on 32 vCPUs (AMD EPYC).", "r²SCAN relaxation in our DFT code, 3 runs (414 atoms): 837 to 1,321 s each on 32 vCPUs (AMD EPYC).", "run in our DFT code that needed a larger machine (414 atoms): 1,308 s on 32 vCPUs (AMD EPYC).", "r²SCAN relaxation in our DFT code (414 atoms): 971 s on 60 vCPUs (Intel Xeon).", "r²SCAN single point in our DFT code, 4 runs (414 atoms): 415 to 811 s each on 60 vCPUs (Intel Xeon).", "r²SCAN band edges of a bulk crystal in our DFT code, 2 runs (4 atoms): 8 to 9 s each on 16 vCPUs (AMD EPYC).", "HSE06 band edges of a bulk crystal in our DFT code (4 atoms): 20 s on 16 vCPUs (AMD EPYC)."]}